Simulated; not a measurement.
{"formula": "Co4Al3Ge", "space_group": "Pmmm", "property": "magnetic ground state among collinear orders", "method": {"name": "r²SCAN", "program": "dft", "known_error": "On metals of V to Ni other than oxides and halides in our tests, it told rightly whether a magnet has a net moment or is an antiferromagnet in 82 of 96, made strong magnets' net moments 14% too large on average, and gave moments to 13 of 22 that have no magnetic order. Its competing phases and elements may have used one too. Put on one zero, their energies agreed within 0.13 meV per atom in nine of ten, but about one magnetic run in fifty ended in another state."}, "notes": ["The moments are spins alone, and a site's is that within a sphere whose radius is about 0.4 of its atom's shortest bond.", "A label such as Co1 counts that element's sites, in the structure's order.", "r²SCAN puts the magnetic metals Cr, Fe and Co too low in energy beside many of their compounds, so one that has been made can seem unstable, most of all where that element is among its competing phases.", "r²SCAN can give a metal moments that are too large, or that the real one lacks, and can choose the wrong order."], "caution": "Some of these results are doubtful; see the notes after them.", "values": {"magnetic_order": "antiferromagnetic", "kind_of_order_is_decided_in_this_method": true, "net_moment_μB_per_formula_unit": 0.0, "site_moments_μB": {"Co1": [0.74, -0.74], "Co2": [0.78, -0.78], "Co3": [0.77, -0.77]}, "list_of_orders": [{"order": "the ground state's order (spins opposed in half of the Co2–Co3 pairs at 2.80 Å, none of the Co1–Co1 pairs at 2.85 Å, all of the Co3–Co3 pairs at 3.91 Å, all of the Co1–Co2 pairs at 4.01 Å and all of the Co1–Co1 pairs at 4.01 Å)", "energy_meV_per_magnetic_atom": -3.5}, {"order": "parallel spins", "energy_meV_per_magnetic_atom": 0}, {"order": "spins opposed in none of the Co2–Co3 pairs at 2.80 Å, all of the Co1–Co1 pairs at 2.85 Å, none of the Co3–Co3 pairs at 3.91 Å, none of the Co1–Co2 pairs at 4.01 Å and none of the Co1–Co1 pairs at 4.01 Å", "energy_meV_per_magnetic_atom": 2.2}, {"order": "spins opposed in all of the Co2–Co3 pairs at 2.80 Å, none of the Co1–Co1 pairs at 2.85 Å, none of the Co3–Co3 pairs at 3.91 Å, all of the Co1–Co2 pairs at 4.01 Å and none of the Co1–Co1 pairs at 4.01 Å", "energy_meV_per_magnetic_atom": 13.0}]}, "structure": {"cell": {"a": 2.887, "b": 3.994, "c": 7.982}, "sites": [["Co", "1a", 0, 0, 0], ["Co", "1c", 0, 0, 0.5], ["Co", "2r", 0, 0.5, 0.2565], ["Al", "1f", 0.5, 0.5, 0], ["Al", "2s", 0.5, 0, 0.2448], ["Ge", "1h", 0.5, 0.5, 0.5]], "relaxed_in": "r²SCAN", "starting_structure": "a calculated one from the Alexandria database"}, "ground_state": {"method": "r²SCAN", "program": "dft", "energy_above_hull_meV_per_atom": 27}, "notes_on_the_results": {"notes": ["By their coarse meshes of k-points, the list's energies can be several meV off.", "Spins are opposed in half of the Co2–Co3 pairs at 2.79 Å and in half of the Co1–Co3 pairs at 2.86 Å. The spins form alternating (012) layers, 2.8 Å apart.", "This is the lowest state found from 23 collinear starts. The list's distances and energies, per Co, are from rougher runs with fewer k-points, on the structure relaxed from parallel spins. With the two compared states relaxed and with the full k-points, this state lies 13.1 meV per Co below parallel spins. The list leaves out further states, from +4.3 up.", "In its magnetic order, a distortion strains the crystal by up to 1.4%, which is averaged out in the structure that is given."]}}